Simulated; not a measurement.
{"stack_from_the_bottom_up": "Mo(110) | NbSi2(0001)", "subject": "The electrical resistance and the adhesion of a clean, sharp join of two conductors, as at the floor of a via in a chip's wiring.", "series": ["Sharp joins with Mo(110) (what changes is the other conductor, and with it the match of the lattices)", "Sharp joins with NbSi2(0001) (what changes is the other conductor, and with it the match of the lattices)"], "method": {"structure": "Plane-wave PAW r²SCAN in our DFT code, at 0 K, with a smooth cutoff centred on 450 eV and no spin–orbit coupling. The slab has 115 atoms and 78 Å², with vacuum beyond it and a dipole correction. Its crystals share one plane lattice, at which each bulk was relaxed along the normal. Each lead's outer planes keep that bulk's spacing, and the upper ones move as one block. The rest was relaxed with 12 k-points in the plane and 0.2 eV of Gaussian smearing, without spin.", "search": "The learned potentials PET-MAD-XS and PET-MAD proposed forms, in 360 relaxations and short anneals. Those varied each crystal's translation and twin, and the number of each lead's atoms at its face (by whole formula units), which come from or go to its bulk. 2 of 2 independent searches ended within 0.01 J/m² of PET-MAD's lowest. r²SCAN relaxed 3 forms, and the lowest that kept both leads' crystals whole is given. The faces, their terminations and orientation, and the repeat were chosen, and not searched. The interfaces were kept sharp, so mixing and reaction weren't tried.", "resistance": "Landauer transmission at zero bias between two semi-infinite perfect crystals, from plane-wave PAW DFT in our DFT code, in r²SCAN, PBEsol and LAK (the meta-GGA of Lebeda, Aschebrock and Kümmel), all on one structure. The junction's potential comes from a slab of 278 atoms, with about 15 Å or more of each crystal, k-points that span 38 Å or more, a Gaussian smearing of 0.1 eV and no search for lower electronic states. Each crystal's potential comes from a bulk run of its own. The plane waves fade out smoothly around 450 eV in r²SCAN, 300 eV in PBEsol and 570 eV in LAK. The conductance per area, G, is averaged over the electrons' energies at 300 K, with the atoms at rest, and is summed over 62 inequivalent k-points in r²SCAN, on a fixed mesh of 12×10. With G₁ and G₂ the perfect crystals' ballistic conductances, the specific resistance is 1/G − (1/G₁ + 1/G₂)/2, a formula that takes the arriving electrons' directions to be randomised. 1 fΩ m² is 10⁻¹⁵ Ω m².", "adhesion": "The work of adhesion parts two materials. A bare lead is left with a perfect, pure face, for which any atoms come from or go to its bulk. Each half keeps the stack's plane lattice, and was shaken and relaxed by r²SCAN, with no search for reconstructions. The energies are single points with 24 k-points and 0.15 eV of smearing, extrapolated to none, each with a search for lower electronic states, which tries other magnetic orders in r²SCAN only. PBEsol and RPBE use r²SCAN's structures, scaled evenly to their own mean volume of the two leads."}, "checks_and_errors": {"resistance": "This method missed its lab check. On sharp joins of 27 pairs of elemental metals, the main method differed from the resistances measured in cold, mostly sputtered multilayers by a factor of 1.8 on average, with 16 too high, and several off by over threefold. A magnet counted by a quarter of the sum of its two spins' resistances. Without the 4 pairs that mix most in those samples the mean factor was 1.6. Where two pairs' measurements differ by over 75%, it ordered them rightly 83% of the time. Through a layer of h-BN it was many orders of magnitude under the one measurement, whose transferred sheet may not have been in clean contact. We found no usable measurement for a conducting liner, a residue or a compound's join. As a second code, SIESTA with TBtrans repeated 88 of our smaller junctions in PBEsol, on the same structures and by the same formula. Of those, 53 had a liner or residue, and 81 were drawn at random. It gave no result on 2 more. It hadn't finished 2 more. Our DFT code's whole resistance differed from SIESTA's by a median 1.9%, and by at most 17%.", "adhesion": "Works of adhesion missed our lab check, on 12 similar pairs, nearly all with Cu. Clean cells at 0 K differed from the measurements, most of which were made hot, by 99% of their size on average (10 too high).", "our_tests_of_these_stacks": "In 12 stacks, longer leads with refined k-points moved the resistance by under 4%, but by 9% through graphene. In eight, denser k-points moved the work by under 1%. Relaxing 4 Å more of each lead moved the work by up to 3%, and the resistance by up to 4% in six joins and by 5, 9 and 21% through three crystalline films. In 12 joins drawn at random, a search of twice the effort from another seed found a form over 0.01 J/m² lower once, by 0.02 J/m². Another orientation can change both values far more. ", "limits": "A real join is often rough, mixed or contaminated. A small repeat has no widely spaced misfit dislocations, and fixes the crystals' orientation and strain."}, "layers_in_r²SCAN": {"lower Mo": {"crystal": "bcc", "surface_cells": 11, "principal_strains_in_the_plane_percent": [2.4, -0.8], "strain_along_the_normal_percent": -0.8}, "upper NbSi2": {"crystal": "C40", "surface_cells": 4, "principal_strains_in_the_plane_percent": [0.8, -2.3], "strain_along_the_normal_percent": 0.3, "least_angle_between_its_closest_rows_and_those_of_the_crystal_below_deg": 11}, "atoms_added_to_the_lower_and_the_upper_lead's_perfect_face": [0, 0]}, "resistance": {"by_method": {"r²SCAN": {"specific_resistance_fOhm_m2": 2.23, "conductance_per_fOhm_m2": 0.2444, "perfect_crystal's_ballistic_conductance_per_fOhm_m2": {"lower Mo": 1.15, "upper NbSi2": 0.352}, "percent_of_channels_reflected": {"lower Mo": 78.7, "upper NbSi2": 30.5}, "percent_that_must_reflect_for_want_of_a_channel_at_the_same_wavevector_of_this_cell": {"lower Mo": 70.0, "upper NbSi2": 0.0}, "change_in_the_resistance_on_every_other_k_point_percent": -1.0}, "PBEsol": {"specific_resistance_fOhm_m2": 2.13, "conductance_per_fOhm_m2": 0.2542, "perfect_crystal's_ballistic_conductance_per_fOhm_m2": {"lower Mo": 1.19, "upper NbSi2": 0.363}, "percent_of_channels_reflected": {"lower Mo": 78.6, "upper NbSi2": 29.9}, "percent_that_must_reflect_for_want_of_a_channel_at_the_same_wavevector_of_this_cell": {"lower Mo": 70.0, "upper NbSi2": 1.0}, "change_in_the_resistance_on_every_other_k_point_percent": -0.8}, "LAK": {"specific_resistance_fOhm_m2": 2.34, "conductance_per_fOhm_m2": 0.2356, "perfect_crystal's_ballistic_conductance_per_fOhm_m2": {"lower Mo": 1.09, "upper NbSi2": 0.345}, "percent_of_channels_reflected": {"lower Mo": 78.4, "upper NbSi2": 31.8}, "percent_that_must_reflect_for_want_of_a_channel_at_the_same_wavevector_of_this_cell": {"lower Mo": 68.0, "upper NbSi2": 0.0}, "change_in_the_resistance_on_every_other_k_point_percent": -1.5}}, "range_across_methods_as_percent_of_their_mean": 9.2, "what_it_adds_to_a_via_of_10_by_10_nm_in_r²SCAN_ohm": 22.3, "specific_resistance_if_the_join_scattered_every_electron_at_random_from_r²SCAN's_leads_fOhm_m2": 1.86}, "adhesion": {"lower Mo | upper NbSi2": {"work_of_adhesion_J_m2": {"r²SCAN": 4.25, "PBEsol": 4.49, "RPBE": 3.68}, "work_functions_of_the_parted_faces_in_r²SCAN_eV": {"lower half": 4.48, "upper half": 4.08}}}, "with_copper_for_comparison": {"Cu(111) | Mo(110)": {"specific_resistance_fOhm_m2": {"r²SCAN": 1.46, "PBEsol": 1.39, "LAK": 1.53}, "work_of_adhesion_J_m2": {"r²SCAN": 3.58, "PBEsol": 3.82, "RPBE": 2.85}}, "Cu(111) | NbSi2(0001)": {"specific_resistance_fOhm_m2": {"r²SCAN": 5.0, "PBEsol": 4.73, "LAK": 5.19}, "work_of_adhesion_J_m2": {"r²SCAN": 3.26, "PBEsol": 3.48, "RPBE": 2.56}}}, "bonds_and_charges_in_r²SCAN": {"lower Mo | upper NbSi2": {"spacing_of_the_two_first_layers_A": 2.29, "their_ranges_of_heights_A": [0.19, 0.45], "pairs_of_the_two_materials": {"Mo-Si": {"shortest_A": 2.46, "within_3.07_A": {"per_nm2": 24.2, "mean_A": 2.71}}, "Mo-Nb": {"shortest_A": 2.64, "within_3.48_A": {"per_nm2": 15.3, "mean_A": 2.99}}}, "atoms_at_the_interface": {"lower Mo": {"Mo": {"atoms": 11, "mean_bader_charge_e": 0.04}}, "upper NbSi2": {"Nb": {"atoms": 4, "mean_bader_charge_e": 0.83}, "Si": {"atoms": 8, "mean_bader_charge_e": -0.5}}}}, "the leads' deeper relaxed planes": {"lower Mo": {"Mo": {"atoms": 22, "mean_bader_charge_e": 0.01}}, "upper NbSi2": {"Nb": {"atoms": 8, "mean_bader_charge_e": 0.89}, "Si": {"atoms": 16, "mean_bader_charge_e": -0.44}}}, "net_bader_charge_e_per_nm2": {"lower Mo": 0.8, "upper NbSi2": -0.8}}, "structure": {"about": "The relaxed slab. Its first 22 atoms and its next 24 are perfect crystal, which the lower and the upper lead continue.", "cell_A": [[8.245, 0.0, 0.0], [0.3032, 9.5108, 0.0], [0.0, 0.0, 33.0]], "atoms_A": [["Mo", 6.052, 1.729, 8.71], ["Mo", 6.884, 4.323, 8.71], ["Mo", 7.716, 6.917, 8.71], ["Mo", 0.0, 0.0, 8.71], ["Mo", 0.832, 2.594, 8.71], ["Mo", 1.664, 5.188, 8.71], ["Mo", 2.497, 7.782, 8.71], ["Mo", 3.026, 0.865, 8.71], ["Mo", 3.858, 3.458, 8.71], ["Mo", 4.69, 6.052, 8.71], ["Mo", 5.522, 8.646, 8.71], ["Mo", 7.564, 2.162, 6.5], ["Mo", 0.152, 4.755, 6.5], ["Mo", 0.984, 7.349, 6.5], ["Mo", 1.513, 0.432, 6.5], ["Mo", 2.345, 3.026, 6.5], ["Mo", 3.177, 5.62, 6.5], ["Mo", 4.01, 8.214, 6.5], ["Mo", 4.539, 1.297, 6.5], ["Mo", 5.371, 3.891, 6.5], ["Mo", 6.203, 6.485, 6.5], ["Mo", 7.035, 9.078, 6.5], ["Nb", 1.203, 3.615, 24.268], ["Nb", 5.401, 5.992, 24.268], ["Nb", 1.355, 8.37, 24.268], ["Nb", 5.25, 1.237, 24.268], ["Si", 8.124, 6.05, 24.266], ["Si", 4.077, 8.428, 24.266], ["Si", 7.973, 1.294, 24.266], ["Si", 3.926, 3.672, 24.266], ["Si", 6.725, 3.557, 24.266], ["Si", 2.679, 5.935, 24.266], ["Si", 6.877, 8.312, 24.266], ["Si", 2.527, 1.179, 24.266], ["Nb", 7.425, 4.803, 26.455], ["Nb", 3.378, 7.181, 26.455], ["Nb", 7.273, 0.048, 26.455], ["Nb", 3.226, 2.426, 26.455], ["Si", 4.611, 4.792, 26.458], ["Si", 0.565, 7.17, 26.458], ["Si", 4.46, 0.037, 26.458], ["Si", 0.413, 2.415, 26.458], ["Si", 1.993, 4.815, 26.458], ["Si", 6.191, 7.192, 26.458], ["Si", 1.841, 0.059, 26.458], ["Si", 6.04, 2.437, 26.458], ["Mo", 1.444, 0.462, 15.346], ["Mo", 2.343, 3.025, 15.244], ["Mo", 3.235, 5.556, 15.402], ["Mo", 4.048, 8.188, 15.421], ["Mo", 4.398, 1.248, 15.228], ["Mo", 5.364, 3.864, 15.386], ["Mo", 6.334, 6.544, 15.322], ["Mo", 7.082, 9.139, 15.324], ["Mo", 7.493, 2.234, 15.405], ["Mo", 8.385, 4.755, 15.249], ["Mo", 1.024, 7.296, 15.327], ["Mo", 3.012, 0.842, 13.111], ["Mo", 3.846, 3.464, 13.111], ["Mo", 4.706, 6.051, 13.178], ["Mo", 5.529, 8.649, 13.144], ["Mo", 6.043, 1.733, 13.124], ["Mo", 6.876, 4.325, 13.124], ["Mo", 7.729, 6.936, 13.116], ["Mo", 0.005, 0.007, 13.137], ["Mo", 0.811, 2.596, 13.105], ["Mo", 1.672, 5.173, 13.114], ["Mo", 2.504, 7.771, 13.186], ["Mo", 4.539, 1.293, 10.918], ["Mo", 5.372, 3.898, 10.926], ["Mo", 6.204, 6.49, 10.932], ["Mo", 7.03, 9.084, 10.925], ["Mo", 7.561, 2.165, 10.924], ["Mo", 0.157, 4.761, 10.919], ["Mo", 0.985, 7.347, 10.931], ["Mo", 1.51, 0.421, 10.923], ["Mo", 2.346, 3.021, 10.912], ["Mo", 3.182, 5.625, 10.929], ["Mo", 4.012, 8.201, 10.932], ["Nb", 1.182, 3.629, 17.671], ["Nb", 5.255, 6.007, 17.705], ["Nb", 1.399, 8.411, 17.731], ["Nb", 5.387, 1.2, 17.675], ["Si", 8.105, 6.038, 17.495], ["Si", 4.151, 8.434, 17.87], ["Si", 8.118, 1.177, 17.598], ["Si", 3.887, 3.58, 17.419], ["Si", 6.718, 3.669, 17.528], ["Si", 2.502, 6.051, 17.734], ["Si", 6.752, 8.234, 17.603], ["Si", 2.688, 1.242, 17.419], ["Nb", 7.421, 4.804, 19.799], ["Nb", 3.366, 7.176, 19.925], ["Nb", 7.279, 0.038, 19.836], ["Nb", 3.23, 2.435, 19.772], ["Si", 4.593, 4.778, 19.854], ["Si", 0.529, 7.173, 19.855], ["Si", 4.493, 0.092, 19.904], ["Si", 0.415, 2.405, 19.826], ["Si", 1.989, 4.799, 19.863], ["Si", 6.184, 7.164, 19.871], ["Si", 1.876, 0.067, 19.878], ["Si", 6.057, 2.459, 19.815], ["Nb", 5.329, 3.604, 22.061], ["Nb", 1.278, 5.987, 22.067], ["Nb", 5.477, 8.369, 22.072], ["Nb", 1.125, 1.251, 22.065], ["Si", 8.037, 3.576, 22.052], ["Si", 3.993, 5.923, 22.088], ["Si", 8.19, 8.327, 22.064], ["Si", 3.835, 1.216, 22.069], ["Si", 6.811, 6.024, 22.064], ["Si", 2.76, 8.435, 22.089], ["Si", 6.663, 1.284, 22.057], ["Si", 2.615, 3.646, 22.055]]}, "run_times": ["r²SCAN relaxation of a bulk crystal, in our DFT code (1 atoms): 4 s on 8 vCPUs (AMD EPYC).", "r²SCAN relaxation of a bulk crystal, in our DFT code (9 atoms): 19 s on 16 vCPUs (Intel Xeon).", "r²SCAN relaxation of the bulk crystals on their common plane lattice, in our DFT code (9 atoms): 43 s on 16 vCPUs (AMD EPYC).", "search for the stack's forms with the learned potentials PET-MAD-XS and PET-MAD, 2 runs (115 atoms): 520 to 521 s each on 16 vCPUs (AMD EPYC).", "r²SCAN relaxation of the stack, in our DFT code, 3 runs (114 to 115 atoms): 295 to 344 s each on 16 vCPUs (AMD EPYC).", "r²SCAN single point of a strained bulk crystal, in our DFT code (1 atoms): 29 s on 16 vCPUs (AMD EPYC).", "r²SCAN single point, in our DFT code (115 atoms): 114 s on one H100.", "r²SCAN relaxation of one of the parted halves, in our DFT code, 2 runs (55 to 60 atoms): 94 to 265 s each on 16 vCPUs (Intel Xeon).", "r²SCAN single point, in our DFT code, 2 runs (55 to 60 atoms): 752 to 1,104 s each on 16 vCPUs (Intel Xeon).", "PBEsol relaxation of a bulk crystal, in our DFT code (1 atoms): 6 s on 8 vCPUs (AMD EPYC).", "PBEsol relaxation of a bulk crystal, in our DFT code (9 atoms): 12 s on 16 vCPUs (AMD EPYC).", "PBEsol single point, in our DFT code, 2 runs (55 to 60 atoms): 386 to 825 s each on 16 vCPUs (Intel Xeon).", "RPBE relaxation of a bulk crystal, in our DFT code (1 atoms): 6 s on 8 vCPUs (AMD EPYC).", "RPBE relaxation of a bulk crystal, in our DFT code (9 atoms): 26 s on 16 vCPUs (Intel Xeon).", "RPBE single point, in our DFT code, 2 runs (55 to 60 atoms): 319 to 2,081 s each on 16 vCPUs (AMD EPYC, Intel Xeon).", "PBEsol single point, in our DFT code (115 atoms): 27 s on one H100.", "RPBE single point, in our DFT code (115 atoms): 29 s on one H100.", "r²SCAN transmission in our DFT code (278 atoms): 122 s on one H100.", "PBEsol transmission in our DFT code (278 atoms): 87 s on one H100.", "LAK transmission in our DFT code (278 atoms): 158 s on one H100."]}